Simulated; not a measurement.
{"formula": "C17H16O", "space_group": "P2_1", "property": "orbital make-up of the electronic states", "method": {"name": "r²SCAN+rVV10, with Löwdin's projections of the states", "program": "our DFT code", "known_error": "In our tests on 61 crystals, our DFT code and VASP agreed within 0.05 eV on a centre and 1 point on a share nine times in ten, but another choice of orbitals often changes a share by 10 to 60% of itself, and typically moves a centre by 0.1 eV, or by 0.3 for an early metal's d and 0.7 for a metal's p."}, "notes": ["Our DFT code projects the states on free atoms' orbitals, made orthogonal by Löwdin's method, and our own script averages over energy, so counts and shares are approximate.", "A shell's centre is the mean energy of the middle 80% of its filled states, over all its element's atoms, and its marks are the means around their 10% and 90% points. Its count includes its share of the bonds, so a formally empty shell has one too.", "What a shell has below the lowest energy that is counted, as in the 2s bands of N, O and F, is left out, so its count can be short.", "Energies are from the valence-band top, and states are counted down to −12 eV. A shell may have gaps between its marks, so its centre is a mean and needn't be a level. Weight in a distant band can pull a mark far out, and the centre too.", "The shares of the highest filled and the lowest empty state are means over any states that are degenerate with them. Those within 0.3 eV can differ, since a flatter band nearby can outweigh that state.", "The rest of the states lies in shells that aren't named, such as most elements' outer s, or in no orbital, as between the atoms.", "The remaining notes are on the crystal's structure and ground state.", "In a crystal of molecules, the gap in r²SCAN+rVV10 was typically 35 to 45% narrower than by G₀W₀ in our tests."], "structure": {"cell": {"a": 5.998, "b": 7.289, "c": 13.324, "beta": 95.98}, "sites": [["C", "2a", 0.0177, 0, 0.4274], ["C", "2a", 0.076, 0.7451, 0.2508], ["C", "2a", 0.0766, 0.8375, 0.0281], ["C", "2a", 0.1206, 0.8354, 0.9276], ["C", "2a", 0.1438, 0.2871, 0.7082], ["C", "2a", 0.1638, 0.3991, 0.6299], ["C", "2a", 0.1824, 0.9154, 0.2101], ["C", "2a", 0.215, 0.0801, 0.3775], ["C", "2a", 0.2271, 0.9149, 0.1036], ["C", "2a", 0.2411, 0.8174, 0.7304], ["C", "2a", 0.2409, 0.0606, 0.2702], ["C", "2a", 0.2417, 0.6579, 0.3299], ["C", "2a", 0.2517, 0.9191, 0.4519], ["C", "2a", 0.3142, 0.7374, 0.4179], ["C", "2a", 0.3206, 0.9102, 0.9013], ["C", "2a", 0.4252, 0.9916, 0.0744], ["C", "2a", 0.4719, 0.9904, 0.9751], ["H", "2a", 0.0005, 0.7727, 0.8717], ["H", "2a", 0.0325, 0.5848, 0.5121], ["H", "2a", 0.0438, 0.6478, 0.1889], ["H", "2a", 0.0801, 0.2783, 0.9532], ["H", "2a", 0.0858, 0.8946, 0.712], ["H", "2a", 0.201, 0.6781, 0.7529], ["H", "2a", 0.2939, 0.2233, 0.7454], ["H", "2a", 0.2704, 0.2112, 0.4098], ["H", "2a", 0.3307, 0.4223, 0.6075], ["H", "2a", 0.3083, 0.5244, 0.3122], ["H", "2a", 0.3152, 0.1783, 0.2361], ["H", "2a", 0.3325, 0.8108, 0.6641], ["H", "2a", 0.3286, 0.9586, 0.5259], ["H", "2a", 0.3725, 0.5468, 0.0461], ["H", "2a", 0.4337, 0.6636, 0.4697], ["H", "2a", 0.4519, 0.5473, 0.8683], ["O", "2a", 0.3857, 0.907, 0.8063]], "relaxed_in": "r²SCAN+rVV10", "starting_structure": "a measured one from the Crystallography Open Database"}, "values": {"filled_shells": {"C 2p": {"electrons_per_atom": 2.9, "centre_eV": -5.1, "lower_mark_eV": -9.5, "upper_mark_eV": -1.1}, "H 1s": {"electrons_per_atom": 0.7, "centre_eV": -5.99, "lower_mark_eV": -9.8, "upper_mark_eV": -3.3}, "O 2p": {"electrons_per_atom": 4.2, "centre_eV": -4.99, "lower_mark_eV": -8.5, "upper_mark_eV": -1.5}}, "shares_within_0.3_eV_of_the_valence_band_top_percent": {"C 2p": 85, "O 2p": 11, "H 1s": 3, "the rest": 2}, "shares_within_0.3_eV_of_the_conduction_band_bottom_percent": {"C 2p": 87, "O 2p": 2, "H 1s": 2, "the rest": 8}, "shares_of_the_highest_filled_state_percent": {"C 2p": 85, "O 2p": 10, "H 1s": 3, "the rest": 2}, "shares_of_the_lowest_empty_state_percent": {"C 2p": 84, "H 1s": 2, "O 2p": 2, "the rest": 11}}, "ground_state": {"method": "r²SCAN+rVV10", "program": "our DFT code", "energy_above_hull_meV_per_atom": 230, "magnetic_order": "none"}, "notes_on_the_results": {"notes": ["The remaining notes are on the crystal's structure and ground state.", "Its volume ends 5% smaller than in the measured structure from which it began. The calculation leaves out thermal and zero-point expansion."]}, "run_times": {"this_property": ["Our DFT code, r²SCAN+rVV10 single point with density of states (68 atoms, 60 k-points, 400-point k-mesh for the density of states): 3.6 min on 16 vCPUs (AMD EPYC)."]}}